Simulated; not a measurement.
{"formula": "Tl2Ag2US4", "space_group": "C2/m", "property": "effective masses", "method": {"name": "r²SCAN without spin–orbit coupling or phonons, as the bare bands' conductivity masses, averaged over each edge's carriers at 300 K", "program": "The DFT code and BoltzTraP2 26.3.1"}, "notes": ["A carrier's mass is the harmonic mean over directions.", "The distance to the next band is the least at one k-point, among the states within 0.1 eV of the edge.", "A density-of-states mass is that of one band with both spins which would hold as many carriers.", "The moments are held in their order, which a real crystal may have lost at 300 K. Another order, even of nearly the same energy, can halve or double a heavy mass.", "In reality an actinide's 5f bands are much changed by spin–orbit coupling and by correlation, which are left out, so the figures for any edge that is made of them are only a rough guide.", "Coordinates of k are in the reciprocal axes of the conventional cell.", "The remaining notes are on the crystal's structure and ground state.", "A partly filled 5f shell has several states in r²SCAN, and a calculation can end in one that is up to 0.1 eV per atom above the lowest, with another gap and another ranking of the magnetic orders.", "The ground state's moments on uranium are the spins alone, without the orbital moments that spin–orbit coupling brings. The real moments on uranium, and their order, may be quite different, or they may vanish.", "r²SCAN puts the filled 5f levels of uranium too high and the empty ones too low, so the real gap may be much wider than r²SCAN's.", "With spin–orbit coupling a gap in r²SCAN is usually too narrow, so it needn't be nearer the real one than the gap without.", "r²SCAN can choose the wrong magnetic order, or give one to a crystal that really has none."], "caution": "Some of these results are doubtful; see the notes after them.", "structure": {"cell": {"a": 14.103, "b": 4.184, "c": 9.482, "beta": 127.77}, "sites": [["Tl", "4i", 0.3795, 0, 0.2767], ["Ag", "4i", 0.3015, 0, 0.6313], ["U", "2a", 0, 0, 0], ["S", "4i", 0.0753, 0, 0.3402], ["S", "4i", 0.349, 0, 0.9366]], "relaxed_in": "r²SCAN", "starting_structure": "a calculated one, made by putting other elements into a structure from the Materials Project or the Crystallography Open Database and relaxing it with the learned potential PET-OMat"}, "values": {"electron_mass_mₑ": 3.0, "electron_masses_by_direction_mₑ": {"along b": 2.7, "at 20° from [101]": 2.8, "at 7° from [10−1]": 3.7}, "electron_density_of_states_mass_mₑ": 2.6, "effective_density_of_conduction_states_at_300_K_per_cm3": 1e+20, "conduction_bottom_at": "near k = (1.05, 0, −0.16)", "distance_to_the_next_conduction_band_of_its_spin_eV": 0.1, "distance_to_the_conduction_bottom_of_the_other_spin_eV": 0.18, "hole_mass_mₑ": 3.2, "hole_masses_by_direction_mₑ": {"along b": 1.2, "at 13° from the normal to the ab plane": 14, "at 13° from a": 32}, "hole_density_of_states_mass_mₑ": 3.2, "effective_density_of_valence_states_at_300_K_per_cm3": 1.4e+20, "valence_top_at": "Γ", "distance_to_the_next_valence_band_of_its_spin_eV": 0.25, "distance_to_the_valence_top_of_the_other_spin_eV": 0.81}, "ground_state": {"method": "r²SCAN", "program": "dft", "energy_above_hull_meV_per_atom": 0, "magnetic_order": "ferromagnetic", "kind_of_order_is_decided_in_this_method": false}, "notes_on_the_results": {"notes": ["HSE06 puts the conduction bottom at zone-boundary point k = (1, 0, −0.5), so the electrons' masses may differ from these.", "The gap of these bands, 0.67 eV, is well under HSE06's, 1.84, so their edges may be other states than the real ones, or have other shapes.", "The remaining notes are on the crystal's structure and ground state.", "The magnetic order is undecided, since the lowest states are too close to rank with confidence.", "The magnetic order is in doubt, since the runs that ranked the orders may have filled the orbitals differently."], "on_the_method": {"known_error": "We have no test on magnets or on bands as narrow as its electrons' and holes', whose masses depend strongly on the functional, and whose real carriers often hop as small polarons."}}, "run_times": {"this_property": ["r²SCAN single point with band energies, 6 runs (9 atoms, 200 k-points, spin-polarised): from 18 s (bands at 289 k-points) to 62 s (bands at 320 k-points) on 16 vCPUs, summing to 3.1 min.", "BoltzTraP2, band interpolation and Boltzmann transport (9 atoms, 6 bands, 576 irreducible k-points): 16 s on 4 vCPUs (Intel Xeon).", "Together these used 51 vCPU-minutes."]}}